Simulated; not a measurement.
{"formula": "NaBH4", "space_group": "Pnma", "property": "band gap under pressure", "method": {"name": "r²SCAN, from cells of slightly less and more volume with the shape and atoms relaxed, at 0 K", "program": "dft", "known_error": "In our tests of r²SCAN on nine mostly stiff crystals without moments, the gap's dE/d ln V was on average 1.0 eV from the measured one and its dE/dP 7 meV per GPa, though a soft crystal's error per GPa can be many times that."}, "notes": ["The remaining notes are on the crystal's structure and ground state.", "The gap in r²SCAN is typically 20 to 30% too narrow, by our tests."], "values": {"gap_slope_with_pressure_meV_per_GPa": -58.3, "gap_slope_with_log_volume_eV": 1.27, "least_direct_gap_slope_with_log_volume_eV": 1.27, "hydrostatic_bulk_modulus_GPa": 21.8}, "measured": ["Measured on NaBH4 (Fm-3m): bulk modulus 15 GPa."], "structure": {"cell": {"a": 8.22, "b": 4.326, "c": 6.006}, "sites": [["Na", "4c", 0.1329, 0.25, 0.237], ["B", "4c", 0.1082, 0.25, 0.735], ["H", "4c", 0.2244, 0.25, 0.6093], ["H", "4c", 0.4818, 0.25, 0.8713], ["H", "8d", 0.1148, 0.021, 0.8528]], "relaxed_in": "r²SCAN", "starting_structure": "a calculated one from the Materials Project"}, "ground_state": {"method": "r²SCAN", "program": "dft", "energy_above_hull_meV_per_atom": 0, "band_gap_eV": 7.06, "magnetic_order": "none"}, "notes_on_the_results": {"notes": ["With 2% less and more volume (steps of 0.02 in ln V), and the shape and atoms relaxed, the pressure changes by +0.45 and −0.42 GPa, which is a bulk modulus of 21.8 GPa. Each 1% of volume changes a by 0.40%, b by 0.29% and c by 0.32%.", "The r²SCAN gap changes by −28 meV when squeezed and by +23 meV when stretched, so dE/d ln V is 1.27 eV and dE/dP is −58.3 meV per GPa.", "The gap stays direct, so the least direct gap has nearly the same slope."]}, "run_times": {"this_property": ["r²SCAN relaxation in a fixed cell, 6 runs (24 atoms, 200 k-points): from 7 s (1 step) to 11 s (3 steps) on 16 vCPUs (AMD EPYC), summing to 53 s.", "r²SCAN single point with band energies, 3 runs (24 atoms, 54 k-points): from 5 s (bands at 42 k-points) to 6 s (bands at 54 k-points) on 16 vCPUs (AMD EPYC), summing to 16 s.", "Together these used 18 vCPU-minutes."]}}